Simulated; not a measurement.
{"formula": "InSnSe2", "space_group": "R-3m", "property": "electric field gradients and quadrupole couplings", "method": {"name": "r²SCAN+rVV10", "program": "dft", "known_error": "In our tests on 74 crystals, 83 quadrupole couplings of various elements lay typically 10% from the measured ones, and within 25% four times in five, though small ones can be far off."}, "notes": ["The gradients are for atoms at rest. Vzz is the tensor's principal value of largest size. A coupling is the size of eQVzz/h, for the isotope's tabulated quadrupole moment Q (Stone, IAEA, INDC(NDS)-0833, 2021).", "Spin–orbit coupling is left out, which can move the gradients at and beside In and Sn. In our tests it moved some heavy elements' by next to nothing, and Bi's in Bi₂Se₃ by over half."], "caution": "Some of these results are doubtful; see the notes after them.", "structure": {"cell": {"a": 4.161, "c": 20.591}, "sites": [["In", "3a", 0, 0, 0], ["Sn", "3b", 0, 0, 0.5], ["Se", "6c", 0, 0, 0.2513]], "relaxed_in": "r²SCAN+rVV10", "starting_structure": "a calculated one from the Alexandria database"}, "values": {"sites": {"In": {"Vzz_1e21_V_per_m2": 0.08, "asymmetry": 0.0, "Vzz_axis": "along c", "isotope": "115In", "quadrupole_coupling_size_MHz": 1.54, "highest_NQR_line_MHz": 0.256}, "Sn": {"Vzz_1e21_V_per_m2": null}, "Se": {"Vzz_1e21_V_per_m2": 1.07, "asymmetry": 0.0}}}, "ground_state": {"method": "r²SCAN+rVV10", "program": "dft", "energy_above_hull_meV_per_atom": 93, "magnetic_order": "none"}, "notes_on_the_results": {"notes": ["In 10²¹ V/m², Vzz comes out as −0.5 (asymmetry 0.00) at Sn. That isn't given as a value, since it changes much with the k-points.", "By Löwdin's projections, In's p orbital along the axis of Vzz holds 0.47 electrons, and the two across it 0.46 each on average. These counts move charge from anions to cations, so they compare only between sites with like neighbours, and to about 0.03 electron. In our tests an imbalance of under 0.2 electron followed the gradient poorly.", "At Se, a coarser mesh of k-points may change the gradient by up to a quarter, or by 0.04 × 10²¹ V/m² where it is small."]}, "run_times": {"this_property": ["r²SCAN+rVV10 single point with electric field gradients, 2 runs (4 atoms): 12 s (4,000 k-points) and 30 s (10,976 k-points) on 16 vCPUs (Intel Xeon).", "r²SCAN+rVV10 single point (4 atoms, 2,048 k-points): 47 s on 4 vCPUs (Intel Xeon).", "Together these used 14 vCPU-minutes."]}}